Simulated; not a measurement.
{"formula": "YSe", "space_group": "Fm-3m", "property": "phonon spectrum", "method": {"name": "harmonic phonons by finite displacements in r²SCAN", "program": "The DFT code for the forces and phonopy 4.13 for the interpolation, with our own scripts for the force constants and sums", "known_error": "In our tests on crystals that r²SCAN makes metals without moments, the entropy at 298 K was typically 2% from the measured one and at worst 13% too low (13 crystals), the highest optical frequency at Γ, without any longitudinal shift, typically 4% and at worst 14% (14), and the zone's boundary wasn't tested."}, "notes": ["The force constants are from frozen waves at 6 distinct wavevectors, on a superlattice that is at least 11 Å across.", "The electrons are smeared by 0.15 eV, which weakens any anomaly that comes from the Fermi surface.", "The sums over the modes are given whether or not the crystal survives to each temperature, and leave out anharmonicity, thermal expansion and the electrons' part.", "The k-points can move a metal's low modes far: in our tests a denser mesh raised one by half in one metal, and made a large imaginary one real in another.", "An instability that the Fermi surface causes between the calculated wavevectors could be missed, as could a weak one to a uniform strain.", "The Debye temperature is that of a Debye spectrum with the same mean frequency, and can lie far from the usual one, which rests on the sound waves.", "The dispersion's lines are in the reciprocal axes of the conventional cell, and run from Γ up to the wave that doubles the primitive cell. A point with * is interpolated, which is least sure for the lowest branches, and can make a real mode imaginary."], "structure": {"cell": {"a": 5.76}, "sites": [["Y", "4a", 0, 0, 0], ["Se", "4b", 0.5, 0.5, 0.5]], "relaxed_in": "r²SCAN", "starting_structure": "a measured one from the Crystallography Open Database"}, "values": {"has_imaginary_modes": false, "highest_frequency_cm-1": 206, "optical_frequencies_at_gamma_cm-1": [206, 206, 206], "frequencies_at_zone_boundary_cm-1": {"X": [62, 68, 68, 202, 202, 203], "L": [71, 127, 127, 164, 164, 178]}, "dispersion_cm-1": {"(ζ, 0, 0)": {"ζ = 0": [0, 0, 0, 206, 206, 206], "ζ = 1/4*": [29, 29, 80, 189, 206, 206], "ζ = 1/2": [52, 52, 115, 171, 204, 204], "ζ = 3/4*": [64, 64, 82, 193, 202, 202], "ζ = 1": [62, 68, 68, 202, 202, 203]}, "(ζ, ζ, 0)": {"ζ = 0": [0, 0, 0, 206, 206, 206], "ζ = 1/4*": [40, 82, 82, 188, 190, 205], "ζ = 1/2": [64, 100, 119, 166, 173, 200], "ζ = 3/4*": [67, 79, 90, 186, 188, 200], "ζ = 1": [62, 68, 68, 202, 202, 203]}, "(ζ, ζ, ζ)": {"ζ = 0": [0, 0, 0, 206, 206, 206], "ζ = 1/8*": [46, 46, 46, 200, 202, 202], "ζ = 1/4*": [78, 86, 86, 187, 189, 189], "ζ = 3/8*": [81, 115, 115, 173, 173, 178], "ζ = 1/2": [71, 127, 127, 164, 164, 178]}}, "density_of_states": {"bin_width_cm-1": 20, "percent_of_modes": [0, 1, 3, 21, 12, 13, 1, 0, 16, 26, 7]}, "mean_frequency_cm-1": 136, "mean_frequency_by_element_cm-1": {"Y": 116, "Se": 155}, "debye_temperature_of_the_mean_frequency_K": 260, "widest_gap_cm-1": 37, "branch_groups": [{"branches": 3, "range_cm-1": [0, 127], "kinetic_energy_percent": {"Y": 73, "Se": 27}}, {"branches": 3, "range_cm-1": [164, 206], "kinetic_energy_percent": {"Se": 73, "Y": 27}}], "zero_point_energy_meV_per_atom": 25.2, "vibrational_free_energy_meV_per_atom": {"50 K": 24, "100 K": 19, "200 K": -4, "298 K": -38, "600 K": -188, "1000 K": -446}, "vibrational_entropy_J_per_K_mol_atoms": {"50 K": 4.9, "100 K": 14.6, "200 K": 29.0, "298 K": 38.4, "600 K": 55.4, "1000 K": 68.1}, "isochoric_heat_capacity_J_per_K_mol_atoms": {"50 K": 9.5, "100 K": 18.0, "200 K": 22.8, "298 K": 23.9, "600 K": 24.7, "1000 K": 24.9}, "isochoric_specific_heat_at_298_K_J_per_g_K": 0.285, "mean_on_site_force_constant_N_per_m": {"Y": 84, "Se": 124}, "rms_displacement_along_one_axis_at_298_K_Å": {"Y": 0.101, "Se": 0.087}, "rms_displacement_along_one_axis_at_0_K_Å": {"Y": 0.044, "Se": 0.041}}, "ground_state": {"method": "r²SCAN", "program": "dft", "energy_above_hull_meV_per_atom": 0, "magnetic_order": "none"}, "notes_on_the_results": {"notes": ["The zone's boundary is listed only where a wave doubles the cell. The softest mode there has 64% of its kinetic energy on Y and 36% on Se, and moves the atoms mostly along the wavevector. Y moves furthest."]}, "run_times": {"this_property": ["r²SCAN single point (2 atoms, 6,912 k-points): 9 s on 4 vCPUs (AMD EPYC).", "r²SCAN single point, 8 runs: from 23 s (4 atoms, 3,456 k-points) to 59 s (8 atoms, 1,728 k-points) on 16 vCPUs (AMD EPYC), summing to 5.0 min.", "phonopy, phonon spectrum and thermal properties from given force constants (2 atoms): 2 s on 4 vCPUs (AMD EPYC).", "phonopy, phonon density of states from given force constants (2 atoms): 2 s on 4 vCPUs (AMD EPYC).", "phonopy, phonon dispersion from given force constants (2 atoms): 2 s on 4 vCPUs (AMD EPYC).", "Together these used 82 vCPU-minutes."]}}